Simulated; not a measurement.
{"formula": "Rb2TcClF5", "space_group": "I4mm", "property": "electric field gradients and quadrupole couplings", "method": {"name": "r²SCAN", "program": "dft", "known_error": "In our tests on 74 crystals, none a known magnet or with a U, 83 quadrupole couplings lay typically 10% from the measured ones, but small ones can be far off, and in four salts with nearly degenerate d orbitals Fe's Mössbauer splittings were mostly 1.6 to 3 times too large."}, "notes": ["The gradients are for atoms at rest. Vzz is the tensor's principal value of largest size. A coupling is the size of eQVzz/h, for the isotope's tabulated quadrupole moment Q (Stone, IAEA, INDC(NDS)-0833, 2021). A site's number counts its element's sites in the structure's order.", "The gradients are those of the magnetic state, whose order, uneven filling of the orbitals or slight distortion can give a site a gradient or an asymmetry that the structure's symmetry forbids. Where it makes a site's atoms differ, the largest is given. An NQR line leaves out the hyperfine field of that order, which would split it.", "The remaining notes are on the crystal's structure and ground state.", "r²SCAN can choose the wrong magnetic order, or give one to a crystal that really has none."], "caution": "The crystal's structure or ground state is in some doubt; see the notes after the results.", "values": {"sites": {"Rb": {"Vzz_1e21_V_per_m2": -2.75, "asymmetry": 0.5, "isotope": "87Rb", "quadrupole_coupling_size_MHz": 8.88, "highest_NQR_line_MHz": 4.63}, "Tc": {"Vzz_1e21_V_per_m2": 2.34, "asymmetry": 0.0, "isotope": "99Tc", "quadrupole_coupling_size_MHz": 7.29, "highest_NQR_line_MHz": 1.22}, "Cl": {"Vzz_1e21_V_per_m2": 12.3, "asymmetry": 0.0, "Vzz_axis": "along c (towards a neighbouring Tc)", "isotope": "35Cl", "quadrupole_coupling_size_MHz": 24.3, "highest_NQR_line_MHz": 12.2}, "F1": {"Vzz_1e21_V_per_m2": 10.2, "asymmetry": 0.0}, "F2": {"Vzz_1e21_V_per_m2": 9.49, "asymmetry": 0.08}}}, "structure": {"cell": {"a": 6.525, "c": 8.378}, "sites": [["Rb", "4b", 0, 0.5, 0], ["Tc", "2a", 0, 0, 0.243], ["Cl", "2a", 0, 0, 0.9627], ["F", "2a", 0, 0, 0.474], ["F", "8c", 0.2106, 0.2106, 0.2453]], "relaxed_in": "r²SCAN", "starting_structure": "a calculated one from the Alexandria database"}, "ground_state": {"method": "r²SCAN", "program": "dft", "energy_above_hull_meV_per_atom": 40, "magnetic_order": "antiferromagnetic"}, "notes_on_the_results": {"notes": ["By Löwdin's projections, Cl's p orbital along the axis of Vzz holds 1.68 electrons, and the two across it 1.92 each on average. These counts move charge from anions to cations, so they compare only between sites with like neighbours, and to about 0.03 electron. In our tests such counts followed large changes of a gradient, but not always those of about 10%.", "The remaining notes are on the crystal's structure and ground state.", "Without a U, the gap in r²SCAN of a compound with moments on an open d shell can be several times too narrow."]}, "run_times": {"this_property": ["r²SCAN single point with electric field gradients (18 atoms, 96 k-points, spin-polarised): 41 s on 4 vCPUs (Intel Xeon).", "r²SCAN single point (18 atoms, 96 k-points, spin-polarised): 59 s on 4 vCPUs (Intel Xeon).", "Together these used 6.7 vCPU-minutes."]}}